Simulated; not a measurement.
{"formula": "RuSi64", "space_group": "P-43m", "property": "orbital make-up of the electronic states", "method": {"name": "r²SCAN, with Löwdin's projections of the states", "program": "our DFT code", "known_error": "In our tests on 61 crystals, our DFT code and VASP agreed within 0.05 eV on a centre and 1 point on a share nine times in ten, but another choice of orbitals often changes a share by 10 to 60% of itself, and typically moves a centre by 0.1 eV, or by 0.3 for an early metal's d and 0.7 for a metal's p."}, "notes": ["Our DFT code projects the states on free atoms' orbitals, made orthogonal by Löwdin's method, and our own script averages over energy, so counts and shares are approximate.", "A shell's centre is the mean energy of the middle 80% of its filled states, over all its element's atoms, and its marks are the means around their 10% and 90% points. Its count includes its share of the bonds, so a formally empty shell has one too.", "Energies are from the valence-band top, and states are counted down to −12 eV, or −17 for Si 3p. A shell may have gaps between its marks, so its centre is a mean and needn't be a level. Weight in a distant band can pull a mark far out, and the centre too.", "The shares of the highest filled and the lowest empty state are means over any states that are degenerate with them. Those within 0.3 eV can differ, since a flatter band nearby can outweigh that state.", "The rest of the states lies in shells that aren't named, such as most elements' outer s, or in no orbital, as between the atoms. Most metals' empty p shells aren't projected on, so their neighbours' counts and shares take in part of that weight.", "The remaining notes are on the crystal's structure and ground state.", "In an intermetallic compound, boride, carbide or silicide of a transition metal, the gap in r²SCAN can be too wide as well as too narrow.", "r²SCAN can choose the wrong magnetic order, or give one to a crystal that really has none."], "caution": "The crystal's structure or ground state is in some doubt; see the notes after the results.", "structure": {"cell": {"a": 10.895}, "sites": [["Ru", "1a", 0, 0, 0], ["Si", "4e", 0.1294, 0.1294, 0.1294], ["Si", "4e", 0.2526, 0.2526, 0.2526], ["Si", "4e", 0.6249, 0.6249, 0.6249], ["Si", "4e", 0.7497, 0.7497, 0.7497], ["Si", "6f", 0.2501, 0, 0], ["Si", "6g", 0.2501, 0.5, 0.5], ["Si", "12h", 0.2496, 0.5, 0], ["Si", "12i", 0.1252, 0.1252, 0.6258], ["Si", "12i", 0.3756, 0.3756, 0.1245]], "relaxed_in": "r²SCAN", "starting_structure": "a calculated one from the Open Quantum Materials Database"}, "values": {"filled_shells": {"Ru 4d": {"electrons_per_atom": 7.6, "centre_eV": -2.67, "lower_mark_eV": -6.4, "upper_mark_eV": -0.4}, "Si 3p": {"electrons_per_atom": 2.8, "centre_eV": -3.88, "lower_mark_eV": -8.7, "upper_mark_eV": -1.4}}, "shares_within_0.3_eV_of_the_valence_band_top_percent": {"Si 3p": 71, "Ru 4d": 21, "the rest": 8}, "shares_within_0.3_eV_of_the_conduction_band_bottom_percent": {"Si 3p": 53, "Ru 4d": 31, "the rest": 17}, "shares_of_the_highest_filled_state_percent": {"Si 3p": 72, "Ru 4d": 22, "the rest": 6}, "shares_of_the_lowest_empty_state_percent": {"Si 3p": 54, "Ru 4d": 21, "the rest": 26}}, "ground_state": {"method": "r²SCAN", "program": "our DFT code", "energy_above_hull_meV_per_atom": 50, "magnetic_order": "antiferromagnetic", "kind_of_order_is_decided_in_this_method": false}, "notes_on_the_results": {"notes": ["The remaining notes are on the crystal's structure and ground state.", "The ground state leaves out spin–orbit coupling, which is strong on Ru, and can change or remove the moments, and with them the order and any gap."]}, "run_times": {"this_property": ["Our DFT code, r²SCAN single point with density of states (130 atoms, 3×3×3 k-mesh, 75-point k-mesh for the density of states, spin-polarised): 20 min on 16 vCPUs (AMD EPYC)."]}}